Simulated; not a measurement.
{"formula": "NaCaNpCl6", "space_group": "P-31c", "property": "electric field gradients and quadrupole couplings", "method": {"name": "r²SCAN+U (U = 1 eV on Np)", "program": "dft", "known_error": "In our tests on 74 crystals, none a known magnet or with a U, 83 quadrupole couplings lay typically 10% from the measured ones, but small ones can be far off, and in four salts with nearly degenerate d orbitals Fe's Mössbauer splittings were mostly 1.6 to 3 times too large."}, "notes": ["The gradients are for atoms at rest. Vzz is the tensor's principal value of largest size. A coupling is the size of eQVzz/h, for the isotope's tabulated quadrupole moment Q (Stone, IAEA, INDC(NDS)-0833, 2021).", "Spin–orbit coupling is left out, which can move the gradients at and beside Np. In our tests it moved some heavy elements' by next to nothing, and Bi's in Bi₂Se₃ by over half.", "The gradients are those of the magnetic state, whose order, uneven filling of the orbitals or slight distortion can give a site a gradient or an asymmetry that the structure's symmetry forbids. Where it makes a site's atoms differ, the largest is given. An NQR line leaves out the hyperfine field of that order, which would split it.", "The remaining notes are on the crystal's structure and ground state.", "The ground state's moments on neptunium are the spins alone, without the orbital moments that spin–orbit coupling brings. The real moments on neptunium, and their order, may be quite different, or they may vanish.", "With spin–orbit coupling a gap in r²SCAN+U is usually too narrow, so it needn't be nearer the real one than the gap without.", "r²SCAN+U can choose the wrong magnetic order, or give one to a crystal that really has none."], "caution": "The crystal's structure or ground state is in some doubt; see the notes after the results.", "structure": {"cell": {"a": 7.092, "c": 12.013}, "sites": [["Na", "2b", 0, 0, 0], ["Ca", "2c", "1/3", "2/3", 0.25], ["Np", "2d", "2/3", "1/3", 0.25], ["Cl", "12i", -0.0032, 0.3422, 0.6282]], "relaxed_in": "r²SCAN+U (U = 1 eV on Np)", "starting_structure": "a calculated one from the Alexandria database"}, "values": {"sites": {"Na": {"Vzz_1e21_V_per_m2": 0.107, "asymmetry": 0.0, "isotope": "23Na", "quadrupole_coupling_size_MHz": 0.27, "highest_NQR_line_MHz": 0.135}, "Ca": {"Vzz_1e21_V_per_m2": 0.81, "asymmetry": 0.0, "isotope": "43Ca", "quadrupole_coupling_size_MHz": 0.801, "highest_NQR_line_MHz": 0.172}, "Np": {"Vzz_1e21_V_per_m2": null}, "Cl": {"Vzz_1e21_V_per_m2": -4.15, "asymmetry": 0.42, "Vzz_axis": "at 83° to its shortest bond (to Ca)", "isotope": "35Cl", "quadrupole_coupling_size_MHz": 8.2, "highest_NQR_line_MHz": 4.22}}}, "ground_state": {"method": "r²SCAN+U", "program": "dft", "energy_above_hull_meV_per_atom": 48, "magnetic_order": "ferromagnetic", "kind_of_order_is_decided_in_this_method": false}, "notes_on_the_results": {"notes": ["In 10²¹ V/m², Vzz comes out as +18.3 (asymmetry 0.00) at Np. That isn't given as a value, since the f shell may be partly filled, and this calculation can't be relied on for which of its orbitals are filled.", "By Löwdin's projections, Cl's p orbital along the axis of Vzz holds 1.89 electrons, and the two across it 1.82 each on average. These counts move charge from anions to cations, so they compare only between sites with like neighbours, and to about 0.03 electron. In our tests an imbalance of under 0.2 electron followed the gradient poorly.", "The remaining notes are on the crystal's structure and ground state.", "The magnetic order is undecided, since the lowest states are too close to rank with confidence. The spins lie 7.1 Å or more apart and hardly couple, so they would be paramagnetic at all but the lowest temperatures.", "The electrons with a U may settle in several states, and this is the lowest that a search found in this cell."]}, "run_times": {"this_property": ["r²SCAN+U single point with electric field gradients (18 atoms, 75 k-points, spin-polarised): 31 s on 16 vCPUs (Intel Xeon).", "r²SCAN+U single point (18 atoms, 75 k-points, spin-polarised): 37 s on 16 vCPUs (Intel Xeon).", "Together these used 18 vCPU-minutes."]}}